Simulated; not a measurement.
{"formula": "Cs4La3PuTe8", "space_group": "R-3m", "property": "orbital make-up of the electronic states", "method": {"name": "r²SCAN+rVV10, with Löwdin's projections of the states", "program": "our DFT code", "known_error": "In our tests on 61 crystals, our DFT code and VASP agreed within 0.05 eV on a centre and 1 point on a share nine times in ten, but another choice of orbitals often changes a share by 10 to 60% of itself, and typically moves a centre by 0.1 eV, or by 0.3 for an early metal's d and 0.7 for a metal's p."}, "notes": ["Our DFT code projects the states on free atoms' orbitals, made orthogonal by Löwdin's method, and our own script averages over energy, so counts and shares are approximate.", "A shell's centre is the mean energy of the middle 80% of its filled states, over all its element's atoms, and its marks are the means around their 10% and 90% points. Its count includes its share of the bonds, so a formally empty shell has one too.", "Energies are from the valence-band top, and states are counted down to −12 eV, or −17 for Cs 5p, La 5d, Pu 6d, Te 5s and Te 5p. A shell may have gaps between its marks, so its centre is a mean and needn't be a level. Weight in a distant band can pull a mark far out, and the centre too.", "In reality the 5f states of Pu are much changed by spin–orbit coupling and by correlation, which are left out, so their figures are only a rough guide.", "The shares of the highest filled and the lowest empty state are means over any states that are degenerate with them. Those within 0.3 eV can differ, since a flatter band nearby can outweigh that state.", "The rest of the states lies in shells that aren't named, such as most elements' outer s, or in no orbital, as between the atoms. Most metals' empty p shells aren't projected on, so their neighbours' counts and shares take in part of that weight.", "The empty d shell of Cs isn't projected on, so the other atoms' shares take in part of that weight.", "The d shells of La and Pu are wide enough to take in part of the neighbours' states, so their weight in the filled states can be too high.", "The f shell of La is empty in the free atom, so its count is mixed in from other states, and its weight in the filled states depends much on the projection.", "These states are calculated without spin–orbit coupling, which would split Cs 5p and Te 5p.", "The remaining notes are on the crystal's structure and ground state.", "A partly filled 5f shell has several states in r²SCAN, and a calculation can end in one that is up to 0.1 eV per atom above the lowest, with another gap and another ranking of the magnetic orders.", "With moments on an open 5f shell, the gap in r²SCAN+rVV10 was typically one to two thirds of HSE06's in our tests, both without spin–orbit coupling, which may narrow them.", "r²SCAN+rVV10 can choose the wrong magnetic order, or give one to a crystal that really has none."], "caution": "The crystal's structure or ground state is in some doubt; see the notes after the results.", "values": {"filled_shells": {"Cs 5p": {"electrons_per_atom": 6.0, "centre_eV": -8.65, "lower_mark_eV": -9.0, "upper_mark_eV": -8.5}, "La 5d": {"electrons_per_atom": 1.8, "centre_eV": null, "lower_mark_eV": null, "upper_mark_eV": -1.2}, "La 4f": {"electrons_per_atom": 0.2, "centre_eV": -1.04, "lower_mark_eV": -3.0, "upper_mark_eV": -0.6}, "Pu 6d": {"electrons_per_atom": 2.0, "centre_eV": null, "lower_mark_eV": null, "upper_mark_eV": -1.3}, "Pu 5f": {"electrons_per_atom": 5.3, "centre_eV": -0.63, "lower_mark_eV": -1.5, "upper_mark_eV": -0.1}, "Te 5s": {"electrons_per_atom": 1.7, "centre_eV": -10.09, "lower_mark_eV": -10.4, "upper_mark_eV": -9.2}, "Te 5p": {"electrons_per_atom": 4.8, "centre_eV": -1.56, "lower_mark_eV": -2.5, "upper_mark_eV": -0.8}}, "shares_within_0.3_eV_of_the_valence_band_top_percent": {"Pu 5f": 81, "Te 5p": 15, "La 5d": 1, "La 4f": 1, "the rest": 1}, "shares_within_0.3_eV_of_the_conduction_band_bottom_percent": {"Pu 5f": 87, "Te 5p": 8, "La 5d": 2, "La 4f": 1, "the rest": 2}, "shares_of_the_highest_filled_state_percent": {"Te 5p": 58, "Pu 5f": 36, "La 4f": 5, "the rest": 1}, "shares_of_the_lowest_empty_state_percent": {"Pu 5f": 91, "La 5d": 4, "Te 5p": 3, "the rest": 1}, "other_spins_edge_below_the_valence_band_top_eV": 0.4, "other_spins_edge_above_the_conduction_band_bottom_eV": 0.68, "top_and_bottom_have_opposite_spins": false}, "structure": {"cell": {"a": 9.409, "c": 26.529}, "sites": [["Cs", "3a", 0, 0, 0], ["Cs", "9e", 0.5, 0, 0], ["La", "9d", 0.5, 0, 0.5], ["Pu", "3b", 0, 0, 0.5], ["Te", "6c", 0, 0, 0.2332], ["Te", "18h", 0.1639, 0.8361, 0.5655]], "relaxed_in": "r²SCAN+rVV10", "starting_structure": "a calculated one from the Alexandria database"}, "ground_state": {"method": "r²SCAN+rVV10", "program": "our DFT code", "energy_above_hull_meV_per_atom": 1, "magnetic_order": "ferromagnetic", "kind_of_order_is_decided_in_this_method": false}, "notes_on_the_results": {"notes": ["Part of La 5d lies far down, among the s bands, which pull its lower mark down to −8.5 eV, and can pull its centre too, which comes out at −2.31 eV, so neither is given as a value.", "Part of Pu 6d lies far down, among the s bands, which pull its lower mark down to −10.1 eV, and can pull its centre too, which comes out at −3.15 eV, so neither is given as a value.", "The highest energy at which Cs 5p holds most of the states is −8.29 eV, and the next band begins 5.10 eV above that.", "The remaining notes are on the crystal's structure and ground state.", "The ground state's moments on plutonium are the spins alone, without the orbital moments that spin–orbit coupling brings. The real moments on plutonium, and their order, may be quite different, or they may vanish.", "The magnetic order is undecided, since the lowest states are too close to rank with confidence."]}, "run_times": {"this_property": ["Our DFT code, r²SCAN+rVV10 single point with density of states (16 atoms, 4×4×4 k-mesh, 7×7×7 k-mesh for the density of states, spin-polarised): 5.8 min on 16 vCPUs (Intel Xeon)."]}}